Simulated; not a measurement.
{"formula": "Y3Zr2N4", "space_group": "P-3m1", "property": "orbital make-up of the electronic states", "method": {"name": "r²SCAN+rVV10, with Löwdin's projections of the states", "program": "our DFT code", "known_error": "In our tests on 61 crystals, our DFT code and VASP agreed within 0.05 eV on a centre and 1 point on a share nine times in ten, but another choice of orbitals often changes a share by 10 to 60% of itself, and typically moves a centre by 0.1 eV, or by 0.3 for an early metal's d and 0.7 for a metal's p."}, "notes": ["Our DFT code projects the states on free atoms' orbitals, made orthogonal by Löwdin's method, and our own script averages over energy, so counts and shares are approximate.", "A shell's centre is the mean energy of the middle 80% of its filled states, over all its element's atoms, and its marks are the means around their 10% and 90% points. Its count includes its share of the bonds, so a formally empty shell has one too.", "What a shell has below the lowest energy that is counted, as in the 2s bands of N, O and F, is left out, so its count can be short.", "Energies are from the Fermi level, and states are counted down to −12 eV. A shell may have gaps between its marks, so its centre is a mean and needn't be a level. Weight in a distant band can pull a mark far out, and the centre too.", "Densities of states are of both spins, and are converged to about 5%, except beside narrow peaks and in dips. Those at the Fermi level are averaged over about 0.1 eV, so beside a steep edge they take in its tail.", "The rest of the states lies in shells that aren't named, such as most elements' outer s, or in no orbital, as between the atoms. Most metals' empty p shells aren't projected on, so their neighbours' counts and shares take in part of that weight.", "The d shell of Y is wide enough to take in part of the neighbours' states, so its weight in the filled states and at the Fermi level can be too high."], "caution": "The crystal's structure or ground state is in some doubt; see the notes after the results.", "values": {"filled_shells": {"Y 4d": {"electrons_per_atom": 1.8, "centre_eV": -2.69, "lower_mark_eV": -5.3, "upper_mark_eV": -0.4}, "Zr 4d": {"electrons_per_atom": 2.3, "centre_eV": -3.93, "lower_mark_eV": -5.7, "upper_mark_eV": -0.6}, "N 2p": {"electrons_per_atom": 4.1, "centre_eV": -4.39, "lower_mark_eV": -5.7, "upper_mark_eV": -3.2}}, "states_at_the_fermi_level_per_eV_per_atom": 0.22, "mean_states_per_eV_per_atom_in_ranges_from_the_fermi_level": {"−1.5 to 0 eV": 0.29, "−0.3 to 0 eV": 0.23, "0 to 0.3 eV": 0.22, "0 to 1.5 eV": 0.39}, "shares_at_the_fermi_level_percent": {"Y 4d": 46, "Zr 4d": 38, "N 2p": 11, "the rest": 5}, "states_at_the_fermi_level_per_eV_per_atom_of_its_element": {"Y 4d": 0.3, "Zr 4d": 0.37, "N 2p": 0.054}}, "structure": {"cell": {"a": 3.352, "c": 13.969}, "sites": [["Y", "1a", 0, 0, 0], ["Y", "2d", "1/3", "2/3", 0.386], ["Zr", "2d", "1/3", "2/3", 0.8037], ["N", "2c", 0, 0, 0.2848], ["N", "2d", "1/3", "2/3", 0.1033]], "relaxed_in": "r²SCAN+rVV10", "starting_structure": "a calculated one from the Alexandria database"}, "ground_state": {"method": "r²SCAN+rVV10", "program": "our DFT code", "energy_above_hull_meV_per_atom": 44, "magnetic_order": "antiferromagnetic"}, "notes_on_the_results": {"notes": ["Within 1.5 eV of the Fermi level the density of states, per eV and atom and averaged over about 0.1 eV, is highest (0.68) at +0.75 eV. Within 1.5 eV of the Fermi level it is lowest (0.13) at −1.35 eV.", "The remaining notes are on the crystal's structure and ground state.", "Only some starts reach its moments, and DFT often gives such a metal moments that the real one lacks, so this one's may not be real."]}, "run_times": {"this_property": ["Our DFT code, r²SCAN+rVV10 single point with density of states (9 atoms, 432 k-points, 2,645-point k-mesh for the density of states, spin-polarised): 54 s on 16 vCPUs (AMD EPYC)."]}}